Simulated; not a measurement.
{"formula": "YAlO3", "space_group": "Pmc2_1", "property": "orbital make-up of the electronic states", "method": {"name": "r²SCAN, with Löwdin's projections of the states", "program": "our DFT code", "known_error": "In our tests on 61 crystals, our DFT code and VASP agreed within 0.05 eV on a centre and 1 point on a share nine times in ten, but another choice of orbitals often changes a share by 10 to 60% of itself, and typically moves a centre by 0.1 eV, or by 0.3 for an early metal's d and 0.7 for a metal's p."}, "notes": ["Our DFT code projects the states on free atoms' orbitals, made orthogonal by Löwdin's method, and our own script averages over energy, so counts and shares are approximate.", "A shell's centre is the mean energy of the middle 80% of its filled states, over all its element's atoms, and its marks are the means around their 10% and 90% points. Its count includes its share of the bonds, so a formally empty shell has one too.", "What a shell has below the lowest energy that is counted, as in the 2s bands of N, O and F, is left out, so its count can be short.", "Energies are from the valence-band top, and states are counted down to −12 eV. A shell may have gaps between its marks, so its centre is a mean and needn't be a level. Weight in a distant band can pull a mark far out, and the centre too.", "The shares of the highest filled and the lowest empty state are means over any states that are degenerate with them. Those within 0.3 eV can differ, since a flatter band nearby can outweigh that state.", "The rest of the states lies in shells that aren't named, such as most elements' outer s, or in no orbital, as between the atoms. Most metals' empty p shells aren't projected on, so their neighbours' counts and shares take in part of that weight.", "The d shell of Y is wide enough to take in part of the neighbours' states, so its weight in the filled states can be too high.", "The remaining notes are on the crystal's structure and ground state.", "The gap in r²SCAN is typically 20 to 30% too narrow, by our tests."], "caution": "The crystal's structure or ground state is in some doubt; see the notes after the results.", "values": {"filled_shells": {"Y 4d": {"electrons_per_atom": 1.2, "centre_eV": -2.62, "lower_mark_eV": -4.8, "upper_mark_eV": -0.9}, "Al 3p": {"electrons_per_atom": 0.7, "centre_eV": -3.64, "lower_mark_eV": -5.2, "upper_mark_eV": -1.8}, "O 2p": {"electrons_per_atom": 5.1, "centre_eV": -2.23, "lower_mark_eV": -4.6, "upper_mark_eV": -0.5}}, "shares_within_0.3_eV_of_the_valence_band_top_percent": {"O 2p": 95, "Y 4d": 3, "the rest": 2}, "shares_within_0.3_eV_of_the_conduction_band_bottom_percent": {"Y 4d": 72, "O 2p": 9, "Al 3p": 3, "the rest": 16}, "shares_of_the_highest_filled_state_percent": {"O 2p": 96, "Y 4d": 3, "the rest": 2}, "shares_of_the_lowest_empty_state_percent": {"Y 4d": 80, "O 2p": 6, "Al 3p": 1, "the rest": 12}}, "structure": {"cell": {"a": 3.47, "b": 5.696, "c": 5.535}, "sites": [["Y", "2a", 0, 0.1615, 0], ["Al", "2b", 0.5, 0.3126, 0.4565], ["O", "2a", 0, 0.2378, 0.4056], ["O", "2b", 0.5, 0.0852, 0.7089], ["O", "2b", 0.5, 0.4131, 0.1129]], "relaxed_in": "r²SCAN", "starting_structure": "a calculated one from the Alexandria database"}, "ground_state": {"method": "r²SCAN", "program": "our DFT code", "energy_above_hull_meV_per_atom": 79, "magnetic_order": "none"}, "notes_on_the_results": {"notes": ["The remaining notes are on the crystal's structure and ground state.", "The crystal lies 79 meV per atom above another structure of this formula, one from the Materials Project in space group Pnma."]}, "run_times": {"this_property": ["Our DFT code, r²SCAN single point with density of states (10 atoms, 175 k-points, 1,600-point k-mesh for the density of states): 16 s on 16 vCPUs (AMD EPYC)."]}}